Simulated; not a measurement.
{"formula": "TaMoNi6", "space_group": "Pmm2", "property": "Bader charges", "method": {"name": "r²SCAN, with Bader's analysis of the density", "program": "our DFT code", "known_error": "In our tests on over 100 crystals, our DFT code's and VASP's mean charges of an element differed by 0.01 e in the median, and by about 0.3 e at most, in perchlorates, where our DFT code's match a calculation with all the electrons."}, "notes": ["A Bader charge is not an oxidation state: in a salt it's usually smaller, and in an alloy it also counts how the atoms share the space.", "Our own script averages the atoms' charges, and gives any maximum of the density on a bond between two like atoms of a non-metal or metalloid to those atoms.", "Electrons between the atoms, as in an electride, count as an atom's unless the density has a maximum there.", "The values leave out spin–orbit coupling."], "structure": {"cell": {"a": 4.207, "b": 5.017, "c": 4.457}, "sites": [["Ta", "1a", 0, 0, 0], ["Mo", "1d", 0.5, 0.5, 0.3048], ["Ni", "1b", 0, 0.5, 0.9867], ["Ni", "1c", 0.5, 0, 0.3323], ["Ni", "2g", 0, 0.2552, 0.4932], ["Ni", "2h", 0.5, 0.2541, 0.8106]], "relaxed_in": "r²SCAN", "starting_structure": "a calculated one from the Materials Project"}, "values": {"mean_charges_e": {"Ta": 1.37, "Mo": 0.79, "Ni": -0.36}, "mean_basin_volumes_Å3": {"Ta": 12.4, "Mo": 13.0, "Ni": 11.4}}, "ground_state": {"method": "r²SCAN", "program": "our DFT code", "energy_above_hull_meV_per_atom": 0, "magnetic_order": "none"}, "run_times": {"this_property": ["Our DFT code, r²SCAN single point with Bader charges (8 atoms, 896 k-points): 79 s on 4 vCPUs (AMD EPYC)."]}}